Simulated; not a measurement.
{"series": "added HCl (2/9 for each (1×1) cell), on H-ended (111) faces of the class: group IV", "what_changes": "the material, and with it the slab's cell and thickness", "about": "These values are gathered from the members' own records, and the series may have further members that aren't given here. A pair of members is compared in the methods that have both. The methods disagree on it if two put it in opposite orders, each by more than any stated margin, and it's otherwise too close to tell if one is within that margin. Signs are counted likewise. A percentage is null where the mean size is within the margin. Agreement between methods doesn't show that they're right.", "quantities": [{"quantity": "the mean energy of HCl(g) → HCl(surface, split or whole), in eV", "methods_and_checks": ["r²SCAN+rVV10, on the lowest structures that a search on learned potentials and DFT's relaxations found. A mean or a change counts from the starting surface. RPBE, rev-vdW-DF2 and HSE06 are single points on the r²SCAN+rVV10 structures and lattice, and of those only rev-vdW-DF2 has dispersion. The cell keeps the untreated lattice, so a modified layer can be strained. Energies have no zero-point, thermal or spin–orbit terms, and none is a barrier. Against measurements, r²SCAN+rVV10 overbound atoms on metals by a mean 12% of their bonds (28% for halogens), where RPBE erred by 5%, and its shifts of levels were off by 38%. Both missed our marks. No binding energy was checked on a semiconductor."], "members": [{"member": "Ge(111), with one H on each top Ge atom, at 1.6 per nm²", "note": "Back bonds broken in the cell: 3. Added atoms that lie beneath a neighbour: 0. Atoms other than H, N, O, S and halogens that lie over 1.2 Å from the starting places that they best match: 1 Ge (up to 7.3 Å; 1 lifted by over 1.5 Å, and at most 2.4). Still whole: 0 of the 2 HCl. A whole HCl that only dispersion holds didn't count, and might be lower. New bonds among the surface's own atoms: 1 Ge–Ge.", "r²SCAN+rVV10": -0.13, "RPBE": 0.22, "rev-vdW-DF2": -0.06, "HSE06": 0.04}, {"member": "Si(111), with one H on each top Si atom, at 1.7 per nm²", "note": "Back bonds broken in the cell: 3. Added atoms that lie beneath a neighbour: 0. Atoms other than H, N, O, S and halogens that lie over 1.2 Å from the starting places that they best match: 1 Si (up to 7.0 Å; 1 lifted by over 1.5 Å, and at most 2.3). Still whole: 0 of the 2 HCl. New bonds among the surface's own atoms: 1 Si–Si.", "r²SCAN+rVV10": -0.49, "RPBE": -0.1, "rev-vdW-DF2": -0.44, "HSE06": -0.31}], "agreement": {"margin": 0.03, "all methods": {"on_each_member's_sign": {"agree": 1, "disagree": 1}, "on_each_pair's_order": {"agree": 1, "disagree": 0}}, "RPBE against r²SCAN+rVV10": {"on_each_member's_sign": {"agree": 1, "disagree": 1}, "on_each_pair's_order": {"agree": 1, "disagree": 0}, "mean_difference": 0.37, "mean_absolute_difference_as_percent_of_the_mean_size": 119.4, "mean_absolute_difference_in_changes_between_members_as_percent_of_their_mean_size": 11.1}, "rev-vdW-DF2 against r²SCAN+rVV10": {"on_each_member's_sign": {"agree": 2, "disagree": 0}, "on_each_pair's_order": {"agree": 1, "disagree": 0}, "mean_difference": 0.06, "mean_absolute_difference_as_percent_of_the_mean_size": 19.4, "mean_absolute_difference_in_changes_between_members_as_percent_of_their_mean_size": 5.6}, "HSE06 against r²SCAN+rVV10": {"on_each_member's_sign": {"agree": 1, "disagree": 1}, "on_each_pair's_order": {"agree": 1, "disagree": 0}, "mean_difference": 0.175, "mean_absolute_difference_as_percent_of_the_mean_size": 56.5, "mean_absolute_difference_in_changes_between_members_as_percent_of_their_mean_size": 2.8}}}, {"quantity": "the rise of the vacuum level over the slab's inside, in eV", "methods_and_checks": ["r²SCAN+rVV10, on the lowest structures that a search on learned potentials and DFT's relaxations found. A mean or a change counts from the starting surface. RPBE, rev-vdW-DF2 and HSE06 are single points on the r²SCAN+rVV10 structures and lattice, and of those only rev-vdW-DF2 has dispersion. The cell keeps the untreated lattice, so a modified layer can be strained. Energies have no zero-point, thermal or spin–orbit terms, and none is a barrier. Against measurements, r²SCAN+rVV10 overbound atoms on metals by a mean 12% of their bonds (28% for halogens), where RPBE erred by 5%, and its shifts of levels were off by 38%. Both missed our marks. No binding energy was checked on a semiconductor. A rebuilt layer's shift of levels depends on the structure that its search ended in, which all the methods share. In 76 such layers a second search moved it by a mean 22% (0.24 eV) in r²SCAN+rVV10, and by up to 2 eV, with a change of sign. It moved 78 plain overlayers' shifts by a mean 4%, and seven of those by 0.05 to 0.5 eV."], "members": [{"member": "Ge(111), with one H on each top Ge atom, at 1.6 per nm²", "r²SCAN+rVV10": 0.46, "RPBE": 0.45, "rev-vdW-DF2": 0.44, "HSE06": 0.48}, {"member": "Si(111), with one H on each top Si atom, at 1.7 per nm²", "r²SCAN+rVV10": 0.27, "RPBE": 0.27, "rev-vdW-DF2": 0.27, "HSE06": 0.3}], "agreement": {"margin": 0.03, "all methods": {"on_each_member's_sign": {"agree": 2, "disagree": 0}, "on_each_pair's_order": {"agree": 1, "disagree": 0}}, "RPBE against r²SCAN+rVV10": {"on_each_member's_sign": {"agree": 2, "disagree": 0}, "on_each_pair's_order": {"agree": 1, "disagree": 0}, "mean_difference": -0.005, "mean_absolute_difference_as_percent_of_the_mean_size": 1.4, "mean_absolute_difference_in_changes_between_members_as_percent_of_their_mean_size": 5.3}, "rev-vdW-DF2 against r²SCAN+rVV10": {"on_each_member's_sign": {"agree": 2, "disagree": 0}, "on_each_pair's_order": {"agree": 1, "disagree": 0}, "mean_difference": -0.01, "mean_absolute_difference_as_percent_of_the_mean_size": 2.7, "mean_absolute_difference_in_changes_between_members_as_percent_of_their_mean_size": 10.5}, "HSE06 against r²SCAN+rVV10": {"on_each_member's_sign": {"agree": 2, "disagree": 0}, "on_each_pair's_order": {"agree": 1, "disagree": 0}, "mean_difference": 0.025, "mean_absolute_difference_as_percent_of_the_mean_size": 6.8, "mean_absolute_difference_in_changes_between_members_as_percent_of_their_mean_size": 5.3}}}]}